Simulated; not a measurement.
{"formula": "Ni2Mo3O8", "space_group": "P6_3mc", "property": "each d shell's own U and V, and the gap and moments with them", "method": {"name": "linear response for U and V in r²SCAN, starting from the crystal as relaxed in r²SCAN+U (U = 2.4 eV on Ni and 2.7 eV on Mo)", "program": "dft", "settings": {"element": "Ni"}, "run_in": "r²SCAN+U+V", "as_run": ["The DFT code calculated U and V by linear response in r²SCAN, from small finite shifts of the levels, in the ground state's magnetic order and with no atom moved, and repeated that until they were self-consistent."], "by_quantity": ["band gap, spin moment of Ni: r²SCAN with its own U and V"], "in_general": "U, the repulsion within a d shell, and V, that with the ligands' p shells, come from their occupations' response to shifted levels, self-consistently in r²SCAN, on the ground state's structure and magnetic order. A U belongs to its functional and orbitals, here the 2+ ions'. Gaps missed measured ones by 0.4 eV on average in chlorides, bromides and chalcogenides, and 1 in oxides. MnF₂'s is over 3 eV too narrow. The DFT code calculates the states, their responses and each U and V. Our own scripts take means, gaps and orbitals' shares from its outputs, and the middle of any V that it gives only as a range.", "caveats": ["U and V are calculated, but the orbitals on which they act were chosen here partly for giving gaps nearer to some measured ones, perhaps including this crystal's."]}, "notes": ["The DFT code calculated U and V by linear response in r²SCAN, from small finite shifts of the levels, in the ground state's magnetic order and with no atom moved, and repeated that until they were self-consistent."], "values": {"mean_U_by_linear_response_in_r²SCAN_in_eV": 7.47, "mean_V_to_the_ligands_by_linear_response_in_r²SCAN_in_eV": 1.18, "band_gap_by_r²SCAN+U+V_in_eV": 3.23, "band_gap_by_r²SCAN+U_with_its_own_U_and_no_V_in_eV": 2.98, "largest_moment_of_an_atom_by_r²SCAN+U+V_in_μB": 1.76}, "structure": {"cell": {"a": 5.745, "c": 9.937}, "sites": [["Ni", "2b", "1/3", "2/3", 0], ["Ni", "2b", "1/3", "2/3", 0.438], ["Mo", "6c", 0.1455, 0.8545, 0.7007], ["O", "2a", 0, 0, 0.0584], ["O", "2b", "1/3", "2/3", 0.8027], ["O", "6c", 0.1691, 0.8309, 0.3165], ["O", "6c", 0.4886, 0.5114, 0.5843]], "relaxed_in": "r²SCAN+U (U = 2.4 eV on Ni and 2.7 eV on Mo)", "starting_structure": "a calculated one from the Materials Cloud three-dimensional crystals database, as copied in the data set Massive Atomic Diversity"}, "notes_on_the_results": {"notes": ["U: Mo 4.48, Ni1 7.53 and Ni2 7.42 eV. V: Mo–O 0.95 eV at 1.95 Å and 1.09 eV at 2.13 Å, with 0.69 to 1.03 eV at lengths between; Ni–O 1.13 to 1.34 eV at 1.96 Å and 0.93 eV at 2.12 Å, with 1.28 eV at lengths between.", "Raising the d levels of one Ni atom drives electrons out of its shell at 0.0390 per eV with the potential held, and at 0.0308 once the other electrons have responded, on average over the Ni atoms. U is roughly the difference of those two rates' reciprocals.", "Occupations of the natural d orbitals, out of 1: Ni1, 8.11 electrons, majority 1.00 × 5 and minority 0.99 × 3, 0.08 × 2; Ni2, 8.15 electrons, majority 1.00 × 5 and minority 0.99 × 3, 0.09 × 2; Mo, 4.10 electrons, 0.62, 0.56, 0.33, 0.30, 0.23 of each spin.", "Band gap: U and V give 3.23 eV, the same U alone gives 2.98 eV, and plain r²SCAN gives 1.20 eV.", "Moments within atomic spheres, with U and V, with the same U alone and with neither, in turn: Ni1 1.73, 1.76 and 1.61; Ni2 1.76, 1.78 and 1.64 μB.", "Within 0.3 eV of the k-mesh's band edges, the valence band is 63% Mo d and 31% O p, and the conduction band 76% Mo d and 20% O p. Here d is counted on the 2+ ions' orbitals.", "The valence band's top is shared by the two spins, and the conduction band's bottom is shared by the two spins."]}, "run_times": {"this_calculation": ["r²SCAN+U+V self-consistent Hubbard parameters by finite-difference linear response in the cell and a supercell, with ground states and bands (208 atoms, 1 k-point, spin-polarised): 68 min on 60 vCPUs (AMD EPYC)."]}}